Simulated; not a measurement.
{"formula": "CaSn2Se4", "space_group": "Cmcm", "property": "plasma frequency and Fermi velocity", "method": {"name": "r²SCAN+rVV10", "program": "The DFT code and BoltzTraP2 26.3.1", "known_error": "In our tests on 28 metals, its plasma frequencies missed the measured ones by 13% in the median and were mostly too high, most of all in the magnets Fe and FeSn, at 1.7 and 2.6 times the measured."}, "notes": ["BoltzTraP2 interpolated the bands from 5012 irreducible k-points. The sums over the Fermi surface are at 300 K, without spin–orbit coupling. The plasma frequency is Drude's, unscreened. All electrons are taken to have one mean free path λ, which isn't calculated. Correlations that make electrons heavier are left out."], "values": {"plasma_frequency_eV": 1.77, "rms_fermi_velocity_1e5_m_per_s": 3.59, "resistivity_times_mean_free_path_1e-16_ohm_m2": 61.4, "lowest_plasma_frequency_eV": 0.92, "highest_plasma_frequency_eV": 2.52, "resistivity_times_mean_free_path_along_best_axis_1e-16_ohm_m2": 32.4, "resistivity_times_mean_free_path_along_worst_axis_1e-16_ohm_m2": 175}, "structure": {"cell": {"a": 4.026, "b": 13.071, "c": 13.801}, "sites": [["Ca", "4c", 0, 0.113, 0.25], ["Sn", "8f", 0, 0.3686, 0.0698], ["Se", "4a", 0, 0, 0], ["Se", "4c", 0, 0.4538, 0.25], ["Se", "8f", 0, 0.2729, 0.6163]], "relaxed_in": "r²SCAN+rVV10", "starting_structure": "a calculated one from the Alexandria database"}, "ground_state": {"method": "r²SCAN+rVV10", "program": "dft", "energy_above_hull_meV_per_atom": 84, "magnetic_order": "none"}, "notes_on_the_results": {"notes": ["The plasma frequency is 2.52 eV along a, 1.47 along c and 0.92 along b, with a root mean square of 1.77. On their own k-mesh, these sums have 0.24 states per eV and atom at the Fermi level.", "The resistivity times λ is 32.4 × 10⁻¹⁶ Ω m² along a, 81.2 along c and 175 along b, with a harmonic mean of 61.4."]}, "run_times": {"this_property": ["r²SCAN+rVV10 single point with band energies, 15 runs (14 atoms, 180 k-points): from 10 s (bands at 50 k-points) to 1.8 min (bands at 1,253 k-points) on 16 vCPUs, summing to 14 min.", "BoltzTraP2, band interpolation and Boltzmann transport, 5 runs (14 atoms, 4 bands): from 3 s (124 irreducible k-points) to 21 s (1,840 irreducible k-points) on 4 vCPUs (AMD EPYC), summing to 37 s.", "BoltzTraP2, band interpolation and Boltzmann transport (14 atoms, 4 bands, 5,012 irreducible k-points): 71 s on 32 vCPUs (AMD EPYC).", "Together these used 4.4 vCPU-hours."]}}